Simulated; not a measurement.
{"formula": "C32H37BrO5", "space_group": "P1", "property": "spin–orbit splittings at the band edges", "method": {"name": "r²SCAN with spin–orbit coupling", "program": "dft", "known_error": "In our tests on 11 semiconductors with no atom heavier than tellurium, r²SCAN's split-off energies were typically 5% under the measured ones (in Carrier and Wei, arXiv:cond-mat/0403409), while its gaps are usually too narrow, and its spin splittings have had only one test against measurement (Sakano et al., arXiv:1205.3005)."}, "notes": ["The bands, and so the gap, were made self-consistent with spin–orbit coupling, with no atom moved.", "Coordinates of k are in the reciprocal axes of the conventional cell.", "The remaining notes are on the crystal's structure and ground state.", "In a crystal of molecules, the gap in r²SCAN+rVV10 was typically 35 to 45% narrower than by G₀W₀ in our tests."], "values": {"r²SCAN_gap_without_the_coupling_eV": 2.93, "r²SCAN_gap_with_the_coupling_eV": 2.93, "valence_top_at": "near k = (0, 0.5, −0.33)", "conduction_bottom_at": "zone-boundary point k = (0.5, 0, −0.5)", "valence_spin_splitting_meV": 0, "valence_spin_splitting_coefficient_α_eV_Å": "under 0.05", "conduction_spin_splitting_meV": 0, "conduction_spin_splitting_coefficient_α_eV_Å": "under 0.05"}, "structure": {"cell": {"a": 5.858, "b": 9.603, "c": 12.104, "alpha": 90.29, "beta": 92.13, "gamma": 99.67}, "sites": [["C", "1a", 0, 0, 0], ["C", "1a", -0.0035, 0.4395, 0.2898], ["C", "1a", 0.0624, 0.3604, 0.3773], ["C", "1a", 0.0905, 0.3736, 0.8176], ["C", "1a", 0.1274, 0.4523, 0.1961], ["C", "1a", 0.2365, 0.9736, 0.0363], ["C", "1a", 0.2577, 0.296, 0.3748], ["C", "1a", 0.3229, 0.3875, 0.1909], ["C", "1a", 0.3276, 0.4614, 0.8041], ["C", "1a", 0.3532, 0.9086, 0.9456], ["C", "1a", 0.3693, 0.7715, 0.9424], ["C", "1a", 0.3879, 0.3105, 0.281], ["C", "1a", 0.439, 0.4169, 0.7004], ["C", "1a", 0.4456, 1.002, 0.8548], ["C", "1a", 0.4657, 0.3955, 0.0916], ["C", "1a", 0.4798, 0.7021, 0.8526], ["C", "1a", 0.4957, 0.4616, 0.9037], ["C", "1a", 0.5672, 0.67, 0.4523], ["C", "1a", 0.5721, 0.9449, 0.7695], ["C", "1a", 0.5939, 0.8065, 0.7704], ["C", "1a", 0.6223, 0.8122, 0.5096], ["C", "1a", 0.6473, 0.6063, 0.8999], ["C", "1a", 0.6706, 0.8514, 0.2969], ["C", "1a", 0.6922, 0.044, 0.6867], ["C", "1a", 0.7238, 0.7651, 0.1977], ["C", "1a", 0.7381, 0.7859, 0.4041], ["C", "1a", 0.7821, 0.0063, 0.2887], ["C", "1a", 0.8033, 0.8265, 0.603], ["C", "1a", 0.8868, 0.9794, 0.6382], ["C", "1a", 0.9257, 0.1219, 0.0124], ["C", "1a", 0.9917, 0.7822, 0.4343], ["C", "1a", 0.9982, 0.7558, 0.5593], ["H", "1a", -0.0189, 0.3863, 0.7446], ["H", "1a", 0.028, 0.982, 0.7005], ["H", "1a", 0.0364, 0.2129, 0.05], ["H", "1a", 0.0605, 0.7017, 0.3879], ["H", "1a", 0.0094, 0.4067, 0.8906], ["H", "1a", 0.0962, 0.8845, 0.4157], ["H", "1a", 0.073, 0.5095, 0.1258], ["H", "1a", 0.1062, 0.2625, 0.826], ["H", "1a", 0.1644, 0.7967, 0.601], ["H", "1a", 0.2227, 0.9011, 0.1065], ["H", "1a", 0.2957, 0.7005, 1.0064], ["H", "1a", 0.3064, 0.2356, 0.4445], ["H", "1a", 0.3431, 0.0733, 0.0639], ["H", "1a", 0.3339, 0.4379, 0.628], ["H", "1a", 0.3996, 0.6449, 0.4095], ["H", "1a", 0.4475, 0.3043, 0.704], ["H", "1a", 0.4818, 0.8468, 0.2969], ["H", "1a", 0.4903, 0.8789, 0.5097], ["H", "1a", 0.5401, 0.2607, 0.2758], ["H", "1a", 0.5689, 0.0679, 0.6218], ["H", "1a", 0.591, 0.3738, 0.901], ["H", "1a", 0.6128, 0.4772, 0.6924], ["H", "1a", 0.6263, 0.5806, 0.4914], ["H", "1a", 0.6313, 0.6564, 0.2013], ["H", "1a", 0.6733, 0.8118, 0.1205], ["H", "1a", 0.7213, 0.6417, 0.9813], ["H", "1a", 0.7132, 0.0553, 0.2164], ["H", "1a", 0.7514, 0.0654, 0.3627], ["H", "1a", 0.7596, 0.1448, 0.7279], ["H", "1a", 0.7891, 0.6039, 0.8445], ["H", "1a", 0.7533, 0.1374, 0.9863], ["H", "1a", 0.843, 0.4879, 0.2937], ["H", "1a", 0.9096, 0.7617, 0.196], ["H", "1a", 0.8861, 0.9104, 0.9613], ["H", "1a", 0.9576, 0.0386, 0.5668], ["H", "1a", 0.9694, 0.018, 0.2797], ["H", "1a", 0.9614, 0.6431, 0.5767], ["O", "1a", 0.2959, 0.6077, 0.7942], ["O", "1a", 0.3662, 0.4506, 0.0044], ["O", "1a", 0.4199, 0.1271, 0.8539], ["O", "1a", 0.6516, 0.3559, 0.0899], ["O", "1a", 0.7136, 0.7452, 0.6984], ["Br", "1a", 0.8758, 0.336, 0.5031]], "relaxed_in": "r²SCAN+rVV10", "starting_structure": "a measured one from the Crystallography Open Database"}, "ground_state": {"method": "r²SCAN+rVV10", "program": "dft", "energy_above_hull_meV_per_atom": 179, "magnetic_order": "none"}, "notes_on_the_results": {"notes": ["Without the coupling, neither edge is a threefold level that lies clear of the other bands, so no split-off energy is given.", "Spins at the valence edge: the band's two branches lie within 1 meV of each other. Near the zone-boundary point k = (0, 0.5, −0.5) they have no splitting that is linear in k, or one with a coefficient under 0.05 eV Å.", "Spins at the conduction edge: the band's two branches lie within 1 meV of each other. Near the zone-boundary point k = (0.5, 0, −0.5) they have no splitting that is linear in k, or one with a coefficient under 0.05 eV Å. The fit gives about 0.006, which is too small to be resolved here."]}, "run_times": {"this_property": ["r²SCAN single point, 2 runs (75 atoms): 18 s (16 k-points) and 58 s (60 k-points) on 16 vCPUs (Intel Xeon).", "r²SCAN single point with band energies, 3 runs (75 atoms, 16 k-points): from 38 s (bands at 46 k-points) to 56 s (bands at 90 k-points) on 16 vCPUs, summing to 2.4 min.", "r²SCAN+SOC single point with band energies (75 atoms, 16 k-points, with a search for the band edges over many further k-points): 4.7 min on 16 vCPUs (Intel Xeon).", "Together these used 2.2 vCPU-hours."]}}